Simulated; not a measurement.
{"material": "amorphous Sb₂₅Si₂₀Ge₁₃Se₄₂", "nominal_atomic_percent": {"Ge": 13.0, "Sb": 25.0, "Se": 42.0, "Si": 20.0}, "how_its_cells_were_made": "A learned potential (a NEP) cooled 6 melts of about 100 atoms (starting temperature 1200 K) at 0.7 K/ps, under 0.3 GPa, and another, PET-MAD, annealed them. VASP, in r²SCAN+rVV10 without spin, then relaxed each glass's atoms and volume at 0 K. The melts were cooled under a load, which was chosen to bring six trial glasses near their measured densities. So fast a quench leaves more disorder than a real glass has, and the composition may really crystallise or unmix.", "cell": "Number 3 of 6. One cell's values scatter about the glass's.", "atoms_in_the_cell": {"Ge": 13, "Sb": 24, "Se": 41, "Si": 20}, "structure": {"method": "A learned potential's quench, last relaxed in r²SCAN+rVV10 by our DFT code.", "cubic_cell_side_angstrom": 14.306, "positions_angstrom": {"Ge": [[7.81, 11.46, 0.45], [9.14, 1.28, 9.69], [6.21, 14.12, 4.66], [5.72, 10.73, 11.29], [2.52, 8.19, 1.22], [10.75, 8.58, 10.1], [1.68, 6.3, 2.74], [9.21, 4.47, 11.35], [13.97, 8.47, 8.97], [5.68, 10.55, 1.46], [5.51, 11.84, 5.1], [5.09, 11.58, 7.49], [3.29, 12.27, 4.23]], "Sb": [[1.63, 10.29, 4.58], [7.14, 1.05, 7.98], [8.66, 0.28, 5.68], [8.75, 12.3, 12.33], [8.91, 13.63, 1.68], [9.22, 10.86, 3.79], [8.82, 0.76, 13.3], [7.48, 8.75, 12.05], [6.57, 9.76, 3.92], [9.08, 6.3, 13.38], [8.87, 12.09, 9.29], [5.75, 6.81, 10.83], [1.57, 10.62, 1.71], [4.33, 6.14, 13.23], [11.71, 3.51, 11.21], [11.54, 7.45, 12.43], [5.15, 7.91, 1.05], [11.26, 2.48, 8.56], [12.17, 10.84, 10.17], [8.32, 9.23, 9.35], [3.76, 12.43, 1.63], [7.38, 2.54, 11.31], [11.08, 0.69, 11.54], [6.18, 12.96, 9.48]], "Se": [[1.22, 7.55, 7.24], [12.51, 13.06, 13.81], [8.72, 5.57, 9.2], [14.17, 6.51, 10.39], [13.72, 11.72, 4.54], [14.28, 13.74, 10.35], [5.13, 9.19, 7.69], [3.13, 1.28, 9.65], [9.13, 12.09, 6.28], [4.51, 1.18, 5.75], [9.07, 9.43, 0.99], [0.8, 0.51, 6.3], [11.66, 9.46, 6.34], [8.54, 7.65, 6.27], [7.6, 2.67, 2.83], [7.15, 6.12, 3.17], [6.46, 4.46, 14.0], [12.01, 5.86, 7.04], [9.22, 3.97, 5.72], [2.84, 12.41, 7.73], [3.28, 5.18, 9.52], [9.97, 4.24, 0.69], [12.62, 9.64, 1.4], [0.24, 10.65, 12.71], [0.92, 3.07, 11.63], [12.78, 3.85, 3.45], [5.12, 1.18, 0.88], [13.01, 2.26, 0.37], [1.81, 14.2, 13.27], [12.09, 0.4, 3.94], [0.64, 3.74, 7.88], [14.13, 7.55, 3.98], [1.01, 0.65, 2.65], [2.38, 9.53, 9.93], [13.21, 6.14, 0.6], [3.44, 7.28, 4.36], [1.88, 7.77, 13.13], [10.58, 6.98, 3.26], [5.7, 5.18, 6.21], [3.93, 11.16, 12.87], [4.06, 4.1, 2.75]], "Si": [[1.49, 0.91, 11.23], [7.75, 5.68, 5.34], [2.04, 3.28, 9.63], [10.19, 4.64, 7.72], [5.83, 3.29, 1.52], [14.2, 13.91, 4.39], [5.04, 5.72, 4.06], [12.62, 7.57, 2.35], [13.32, 1.8, 2.6], [4.63, 9.04, 9.93], [2.87, 13.86, 5.95], [6.71, 0.58, 2.44], [11.26, 11.44, 12.64], [11.04, 9.5, 14.02], [0.1, 12.91, 12.49], [2.29, 9.79, 12.16], [12.15, 4.21, 1.26], [1.2, 5.84, 8.68], [11.83, 7.89, 8.03], [10.13, 8.58, 4.87]]}}, "density": {"method": "The volume that VASP's r²SCAN+rVV10 gave after the learned potential's quench.", "known_error": "It was about 4% under the measured density in 32 chalcogenide glasses and films.", "g_per_cm3": 4.35}, "thermal_conductivity": {"method": "Calculated by the harmonic theory of Allen and Feldman, in r²SCAN+rVV10 without spin, by our plane-wave PAW DFT code. That relaxed the cell's atoms again at its volume, to 0.003 eV/Å, and found its force constants by perturbation theory, at 300 eV and Γ. They were interpolated to 4×4×4 wavevectors. The long-ranged forces of the Born charges are left out in this cell, where the filled and empty levels at that k-point, which may be a defect's, lie within 0.5 eV, and the levels there are smeared by 0.05 eV. A mode's diffusivity sums its couplings to the others by the heat flux, and we gave that sum's delta function a Gaussian's standard deviation of 0.45 meV, which is four spacings of the lower half of the modes. The modes have Bose–Einstein statistics, and the structure is frozen at every temperature. Anharmonicity, the long free paths of sound waves, any electrons' heat and a film's interfaces are left out.", "known_error": "It usually reads low, and it failed its check on changes. For about 35 chalcogenide glasses and films at room temperature, it gave a median of about 0.75 of the measured value, and 0.6 to 1.15 for eight in ten. Most bulk selenides read about 0.7, as did Ge₂Sb₂Te₅, the best-measured film, while one laboratory's films and two Te-rich glasses mostly read high. It followed the changes among bulk Ge–Ga–Se glasses, but among like tellurides it did worse than assuming none. Other temperatures are unchecked, and many such glasses soften or crystallise below 600 K.", "at_300_k_w_per_m_k": 0.155, "along_x_y_and_z_at_300_k_w_per_m_k": [0.14, 0.169, 0.155], "by_temperature_w_per_m_k": {"100 K": 0.139, "150 K": 0.148, "200 K": 0.151, "250 K": 0.154, "300 K": 0.155, "400 K": 0.156, "500 K": 0.157, "600 K": 0.157}}, "run_times": ["r²SCAN+rVV10 relaxation, perturbation theory and Allen–Feldman sums in our DFT code (98 atoms): 784 s on 16 vCPUs (AMD EPYC)."]}